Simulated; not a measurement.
{"series": "Films of YCo2Si2 (ThCr2Si2 type) with diffuse faces", "what_changes": "the face and the current's direction", "about": "These values are gathered from the members' own records, and the series may have further members that aren't given here. A pair of members is compared in the methods that have both. The methods disagree on it if two put it in opposite orders, each by more than any stated margin, and it's otherwise too close to tell if one is within that margin. Signs are counted likewise. A percentage is null where the mean size is within the margin. Agreement between methods doesn't show that they're right.", "quantities": [{"quantity": "the resistivity at 10 nm and 295 K, in µΩ cm", "methods_and_checks": ["Plane-wave PAW DFT, on perfect crystals, each at its functional's own 0 K lattice. Each film or square line is a flawless single crystal at 295 K, with the bulk's bands, and with walls that are assumed to scatter every electron diffusely. Grain boundaries, liners, surface states and confinement are left out, so the narrowest widths only show that model's limit. It's solved in the relaxation-time approximation, in which each state takes the transport time of the nearest patch of the Fermi surface in the bulk's full Boltzmann solution for scattering by phonons. A mean is over 192 evenly spread orientations, as for long grains in series. This model passed its lab check on elemental metals' films. With diffuse faces the main method differed from 16 measured rises in resistivity of thin single-crystal films, of 6 elemental metals and nearly all from one laboratory, by 39% on average (12 too low), where our limit for passing is 50%, and gave about half of the one magnet's. It differed from 12 less certain values by a factor of 1.5 on average. An earlier study of this model missed a stricter limit on more films. Lines are unchecked. No compound has a firm check. The indices count a conventional cell whose a, b and c are 3.85, 3.85 and 9.72 Å."], "members": [{"member": "(001), with the current along [100]", "r²SCAN": 26.1, "PBEsol": 24.9, "RPBE": 26.9, "r²SCAN with spin–orbit coupling": 26.2}, {"member": "(001), with the current at right angles to [100]", "r²SCAN": 26.1, "PBEsol": 24.9, "RPBE": 26.9, "r²SCAN with spin–orbit coupling": 26.2}, {"member": "(100), with the current along [010]", "r²SCAN": 25.5, "PBEsol": 24.9, "RPBE": 26.7, "r²SCAN with spin–orbit coupling": 25.6}, {"member": "(100), with the current at right angles to [010]", "r²SCAN": 11.8, "PBEsol": 13.6, "RPBE": 14.6, "r²SCAN with spin–orbit coupling": 11.9}, {"member": "(110), with the current along [1-10]", "r²SCAN": 23.2, "PBEsol": 24.2, "RPBE": 26.0, "r²SCAN with spin–orbit coupling": 23.3}, {"member": "(110), with the current at right angles to [1-10]", "r²SCAN": 11.6, "PBEsol": 13.4, "RPBE": 14.4, "r²SCAN with spin–orbit coupling": 11.6}, {"member": "(101), with the current along [010]", "r²SCAN": 26.0, "PBEsol": 25.2, "RPBE": 27.0, "r²SCAN with spin–orbit coupling": 26.1}, {"member": "(101), with the current at right angles to [010]", "r²SCAN": 14.0, "PBEsol": 15.8, "RPBE": 16.8, "r²SCAN with spin–orbit coupling": 14.1}, {"member": "(111), with the current along [1-10]", "r²SCAN": 24.0, "PBEsol": 24.7, "RPBE": 26.6, "r²SCAN with spin–orbit coupling": 24.0}, {"member": "(111), with the current at right angles to [1-10]", "r²SCAN": 13.0, "PBEsol": 14.9, "RPBE": 15.8, "r²SCAN with spin–orbit coupling": 13.1}], "agreement": {"margin": 0.2, "all methods": {"on_each_member's_sign": {"agree": 10, "disagree": 0}, "on_each_pair's_order": {"agree": 36, "disagree": 0, "too_close_to_tell": 9}}, "PBEsol against r²SCAN": {"on_each_member's_sign": {"agree": 10, "disagree": 0}, "on_each_pair's_order": {"agree": 36, "disagree": 0, "too_close_to_tell": 9}, "mean_difference": 0.52, "mean_absolute_difference_as_percent_of_the_mean_size": 6.4, "mean_absolute_difference_in_changes_between_members_as_percent_of_their_mean_size": 21.0}, "RPBE against r²SCAN": {"on_each_member's_sign": {"agree": 10, "disagree": 0}, "on_each_pair's_order": {"agree": 38, "disagree": 0, "too_close_to_tell": 7}, "mean_difference": 2.04, "mean_absolute_difference_as_percent_of_the_mean_size": 10.1, "mean_absolute_difference_in_changes_between_members_as_percent_of_their_mean_size": 13.9}, "r²SCAN with spin–orbit coupling against r²SCAN": {"on_each_member's_sign": {"agree": 10, "disagree": 0}, "on_each_pair's_order": {"agree": 41, "disagree": 0, "too_close_to_tell": 4}, "mean_difference": 0.08, "mean_absolute_difference_as_percent_of_the_mean_size": 0.4, "mean_absolute_difference_in_changes_between_members_as_percent_of_their_mean_size": 0.5}}}]}